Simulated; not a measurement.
{"molecule": "1,2,4,5-C6H2F4", "what": "The cross section and rate for the ionisation of 1,2,4,5-tetrafluorobenzene by electrons, with its polarisability, in the gas", "formula": "C6H2F4", "smiles": "Fc1cc(F)c(F)cc1F", "about": "Each species is calculated as one molecule in vacuum, in its lowest form found. Molecules are chosen to fill series, and some have never been made.", "series": ["The ions of fluorobenzenes, in the gas"], "method": {"structure": "The lowest form found of the neutral, a singlet, from starts that the learned potential OrbMol-v2 proposed. It was relaxed in ωB97X-D3(BJ), in PySCF.", "cross_section": "The binary-encounter-Bethe (BEB) model of Kim and Rudd (Phys. Rev. A 50, 3954), a formula with no fitted constant, on the binding and kinetic energies of Hartree–Fock orbitals from PySCF 2.15.1. Those are in def2-TZVP. The level with the largest share (99%) of the orbital that ωB97X-D3(BJ)'s ion lacks is moved to ωB97M-V's vertical ionisation energy, as is any that lies above that, and the others keep Hartree–Fock's energies, which are often too deep. The rates depend strongly on those levels, so they're rougher than the peak. It's the total over all the ions that a collision gives, but leaves out excitation followed by autoionisation. Orbitals of like energies are listed together.", "on_G₀W₀'s_levels": "The same sum, on ωB97X-D3(BJ)'s orbitals in that basis, with their binding energies from PySCF's G₀W₀ (density-fitted, by analytic continuation), and with no level moved. Each estimates a band of the photoelectron spectrum, without spin–orbit coupling, though beyond about 20 eV a real band often breaks up into satellites. Levels that DFT puts deeper than 40 eV only keep DFT's energies, and are marked so. A level's make-up is Löwdin's, in the free atoms' orbitals.", "dipole_and_polarisability": "ωB97M-V without its VV10 term, in PySCF, with all electrons in x2c-TZVPPall and diffuse functions. The polarisability is the electronic part alone, from the dipole in small static fields."}, "checks_against_measurements": ["On 13 measured peak cross sections of main-group molecules (etchants, CO2 and halides of Si, Ga, Ge and Sn), BEB on Hartree–Fock's levels is off by a mean of 1.54 Å² (20.6%), and it misses the limits that were set beforehand (20% in values, 50% in their differences, and 85% of those with the right sign). Its mean signed error is -9.8%, and its largest is 3.71 Å². Its differences between related molecules are 38% off, and 10 of the 11 that are clearly not zero have the right sign. On those 13, BEB on G₀W₀'s levels is off by 22.7%, and misses the limits too. On 7 more (alcohols, oxides of nitrogen and C2H2), which are too few to judge, the two are off by 12.5% and 20.6%, or 16.1% and 19.5% with a rough value for SiMe4.", "The rates, and the cross sections away from the peak, aren't checked.", "On 240 measured photoelectron bands up to 20 eV, of 50 small closed-shell molecules with no metal (matched in order), G₀W₀ is off by a mean of 0.24 eV (1.6%) and at most 1.0 eV, which passes the limit of 3% that was set beforehand. On 58 measured first bands of closed shells, many with heavy atoms, G₀W₀ is off by a mean of 0.15 eV (1.3%) and at most 0.5 eV, which passes the limit of 3% that was set beforehand. Radicals' aren't checked.", "On 16 measured polarisabilities (of hydrides, halides, three metallocenes and OsO4), ωB97M-V is off by a mean of 0.31 Å³ (3.6%), which passes the limit of 6% that was set beforehand, as do its trends. Its mean signed error is -2.2%, and its largest is 0.93 Å³. Its differences between related molecules are 11% off, and 23 of the 23 that are clearly not zero have the right sign."], "vertical_ionisation_energy_eV": {"ωB97M-V": 9.49, "PBE0-D3(BJ)": 9.42, "r²SCAN-D4": 9.23, "B2GP-PLYP-D3(BJ)": 9.6, "CCSD(T)": 9.69}, "Hartree–Fock_orbitals_[binding_eV,kinetic_eV,electrons]": [[9.9, 45.5, 2, "moved to the ionisation energy"], [10.5, 34.8, 2], [14.5, 43.5, 2], [15.7, 55.1, 2], [16.2, 71.6, 2], [17.2, 76.9, 2], [17.8, 35.7, 2], [18.7, 87.6, 2], [19.2, 69.2, 2], [19.4, 80.8, 6], [20.0, 71.8, 4], [20.3, 72.3, 2], [21.6, 77.5, 2], [21.9, 57.3, 2], [21.9, 65.1, 2], [24.4, 65.8, 2], [25.1, 48.9, 2], [28.8, 58.4, 2], [29.3, 48.3, 2], [32.9, 45.7, 2], [45.0, 100.1, 8], [308.4, 435.9, 12], [716.6, 1013.4, 8]], "BEB_cross_section_Å²": {"10 eV": 0.0594, "12 eV": 0.473, "15 eV": 1.16, "20 eV": 2.65, "30 eV": 6.48, "50 eV": 10.8, "70 eV": 12.5, "100 eV": 13.1, "200 eV": 11.5, "500 eV": 7.35, "1000 eV": 4.62}, "its_peak": {"eV": 100, "Å²": 13.1}, "BEB_rate_coefficient_for_Maxwellian_electrons_m³_per_s": {"kT = 2 eV": {"value": 2.2e-16, "with_the_methods'_highest_and_lowest_ionisation_energies": [2e-16, 2.4e-16]}, "kT = 3 eV": {"value": 1.7e-15, "with_the_methods'_highest_and_lowest_ionisation_energies": [1.6e-15, 1.8e-15]}, "kT = 5 eV": {"value": 1.1e-14, "with_the_methods'_highest_and_lowest_ionisation_energies": [1.1e-14, 1.2e-14]}, "kT = 10 eV": {"value": 6.6e-14, "with_the_methods'_highest_and_lowest_ionisation_energies": [6.5e-14, 6.7e-14]}}, "on_G₀W₀'s_levels": {"G₀W₀_levels_[binding_eV,kinetic_eV,electrons,make-up]": [[9.6, 54.0, 2, "71% C 2p, 25% F 2p"], [10.3, 40.2, 2, "86% C 2p"], [13.0, 56.8, 2, "52% C 2p, 43% F 2p"], [14.0, 65.8, 2, "43% F 2p, 42% C 2p"], [14.1, 78.0, 2, "66% F 2p, 30% C 2p"], [15.0, 85.8, 2, "78% F 2p"], [15.9, 88.4, 2, "94% F 2p"], [16.3, 36.8, 2, "63% C 2p, 25% H 1s"], [16.6, 80.4, 4, "88% F 2p"], [16.8, 63.1, 2, "56% F 2p, 23% C 2p"], [17.3, 71.0, 4, "67% F 2p, 31% C 2p"], [17.5, 56.2, 2, "53% F 2p, 44% C 2p"], [18.4, 74.3, 2, "61% F 2p, 29% C 2p"], [19.3, 51.7, 2, "63% C 2p, 33% F 2p"], [19.4, 80.2, 2, "72% F 2p"], [19.8, 65.7, 2, "55% F 2p, 28% C 2p"], [21.5, 67.8, 2, "39% F 2p, 30% C 2p"], [22.0, 48.2, 2, "49% C 2p, 22% C 2s"], [24.7, 61.2, 2, "46% C 2s, 29% C 2p"], [25.1, 49.8, 2, "54% C 2s, 29% C 2p"], [28.0, 46.6, 2, "59% C 2s, 29% C 2p"], [38.7, 99.7, 8, "76% F 2s"], [282.1, 435.4, 12, "99% C 1s", "DFT's"], [674.8, 1012.8, 8, "100% F 1s", "DFT's"]], "BEB_cross_section_Å²": {"10 eV": 0.0428, "12 eV": 0.441, "15 eV": 1.22, "20 eV": 3.42, "30 eV": 8.1, "50 eV": 13.0, "70 eV": 14.7, "100 eV": 15.3, "200 eV": 13.3, "500 eV": 8.42, "1000 eV": 5.27}, "its_peak": {"eV": 96, "Å²": 15.3}, "BEB_rate_coefficient_for_Maxwellian_electrons_m³_per_s": {"kT = 2 eV": 2.3e-16, "kT = 3 eV": 1.9e-15, "kT = 5 eV": 1.3e-14, "kT = 10 eV": 8.1e-14}, "agreement": "Its first level, at 9.57 eV, is 1% above ωB97M-V's vertical ionisation energy. Its peak is 17% above that on Hartree–Fock's levels, and its rate at kT = 3 eV is 12% above theirs."}, "in_ωB97M-V": {"dipole_moment_D": 0.0, "mean_polarisability_Å³": 10.4}, "atoms_in_ωB97X-D3(BJ)_Å": "F 0.000 0.000 0.000; C -0.465 1.255 -0.023; C -1.828 1.486 -0.003; C -2.284 2.791 -0.027; F -3.598 3.040 -0.011; C -1.389 3.850 -0.069; F -1.854 5.105 -0.090; C -0.026 3.619 -0.088; C 0.430 2.314 -0.066; F 1.745 2.065 -0.086; H -2.526 0.659 0.030; H 0.672 4.446 -0.120", "run_times": ["ωB97X-D3(BJ) relaxations of a neutral species, with its vibrations, and its single points in four functionals and with spin–orbit coupling, and its ions at that structure, its Hartree–Fock orbitals and its dipole in small fields, in PySCF (12 atoms): 790 s on 8 vCPUs (AMD EPYC).", "ωB97X-D3(BJ) single points of a neutral and its cation, with the neutral's Hartree–Fock orbitals and G0W0 levels, in PySCF (12 atoms): 107 s on 8 vCPUs (AMD EPYC)."]}